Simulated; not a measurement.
{"material": "amorphous Y₀.₈Be₀.₂O₁.₄ on Si", "family": "amorphous insulators on silicon, germanium and other cubic channels", "design": {"channel": "Si", "host": "Y", "guest": "Be", "share": 0.2, "nitrogen": 0}, "what": "one periodic stack of amorphous Y₀.₈Be₀.₂O₁.₄ and Si(001), with two interfaces", "formula": "Be10Y40O86Si88", "method": "A stack is periodic, with two abrupt interfaces on Si(001), and has no native oxide, interlayer, hydrogen or fixed charge. The insulator has just enough extra anions to take the electrons of the faces' cut bonds. The insulator was melted and quenched between the faces by the learned potential PET-MAD, with every mass set to 25 u, under restraints that keep the channel whole, its back bonds free of anions, the anions apart and the film unpolarised. Then r²SCAN relaxed it for up to about eight steps at one k-point, with the channel's inner planes held, and lined up the two sides by the potentials at their atoms. The insulator's edges are medians over 6 cells of the glass alone, which PET-MAD quenched and r²SCAN relaxed. They are from PBE0 with 1/ε∞ of exact exchange, in one snapshot of PET-MAD's zero-point and 300 K vibrations. The channel's edges are HSE06's at r²SCAN's lattice, with the valence edge raised as spin–orbit coupling raises r²SCAN's. The code is our DFT code, but for the channel's lattice and spin–orbit shift and the glass's ε∞, which are VASP's.", "check_against_measurements": {"summary": "This method failed its check, against internal photoemission from one group on 12 channels and photoemission from seven groups on silicon. Between channels, a change in the insulator's conduction edge over the channel's valence edge was 0.68 eV off (root mean square), where 0.5 was allowed and predicting no change gives 0.70. A change of insulator was 0.69 eV off for electrons, against 0.64, and 0.87 for holes, against 0.92. Without silica, both were about twice as far off as predicting no change. Against internal photoemission, the conduction edges of insulators other than silica lay 0.5 eV too low on silicon, on average, and 0.5 eV too high on germanium. Barriers for holes were 0.7 eV too high on average, and Al₂O₃'s and HfO₂'s on silicon 0.9 to 2.3 eV too high. Nine of the alloy channels weren't compared, SiGe among them. The channel's gap, which the barrier for electrons subtracts, is unchecked, as are the density, the permittivity and the bonds.", "properties": {}}, "caveats": ["The potential feels no long-range field, and it sets where the ions near the interface end up, and so the interface's dipole. Melting eight pairs again in r²SCAN moved their mean barriers by up to 0.7 eV, and the standard errors leave that out.", "A stack has a gap if r²SCAN gives it over 0.3 eV at its one k-point. The others are averaged in, and the mean is unsound if they are the majority.", "By our own rule, a cell is partly crystallised if its cations' strongest Bragg peak is over half a perfect crystal's. Glassy ones have 0.15 to 0.4 of it, and some lie between.", "The hybrid's gaps of these glasses can miss those of real films by about 2 eV either way. Silica's is 9.9 eV against a measured 8.9 (Afanas'ev and Stesmans, 2000)."], "against_photoemission": "This very pair wasn't compared. In the check's Y₂O₃ on Si, the insulator's conduction edge over the channel's valence edge is 0.13 eV below the median of 2 series of measurements (whose values span 0.4 eV), and the barrier for holes is 0.14 eV below the median of 2 series of measurements (whose values span 0.8 eV). This design may miss by another amount.", "this_stack": {"electron_barrier_ev": 2.052, "hole_barrier_ev": 2.847, "r2scan_gap_at_one_k_point_ev": 1.225}, "mean_of_all_stacks": {"electron_barrier_ev": 2.03, "hole_barrier_ev": 2.875, "percent_with_a_gap": 90.0}, "partly_crystallised": false, "strongest_bragg_peak_of_the_cations": 0.213, "mean_atom_of_the_channel_faces": {"bonds_to_insulator_anions": 2.0, "bonds_to_insulator_cations": 0.0, "bonds_along_the_face": 0.0, "share_with_under_four_bonds": 0.0}, "largest_force_left_ev_angstrom": 0.07, "quench_ps": 13.8, "structure_from_learned_potential": {"lattice_angstrom": [[10.88, 0.0, 0.0], [0.0, 10.88, 0.0], [0.0, 0.0, 32.058]], "sites_fractional": [["Si", 0.0296, 0.0258, 0.4279], ["Si", 0.2373, 0.2372, 0.4303], ["Si", 0.0256, 0.5292, 0.4261], ["Si", 0.2368, 0.7278, 0.4219], ["Si", 0.5131, 0.0134, 0.4232], ["Si", 0.7328, 0.2258, 0.4198], ["Si", 0.5258, 0.5053, 0.4277], ["Si", 0.7198, 0.728, 0.4263], ["Si", 0.1287, 0.3776, 0.3856], ["Si", 0.3727, 0.1292, 0.3835], ["Si", 0.1258, 0.8759, 0.3838], ["Si", 0.3784, 0.6121, 0.3836], ["Si", 0.6289, 0.3752, 0.3807], ["Si", 0.8843, 0.1215, 0.382], ["Si", 0.6187, 0.8679, 0.3822], ["Si", 0.8747, 0.6301, 0.3848], ["Si", 0.0022, 0.2549, 0.3406], ["Si", 0.2509, 0.9998, 0.3404], ["Si", 0.9984, 0.7534, 0.3406], ["Si", 0.2509, 0.4959, 0.34], ["Si", 0.4987, 0.2509, 0.3396], ["Si", 0.7503, 0.9968, 0.3406], ["Si", 0.4944, 0.7454, 0.3398], ["Si", 0.7557, 0.5021, 0.34], ["Si", 0.125, 0.125, 0.2969], ["Si", 0.375, 0.375, 0.2969], ["Si", 0.125, 0.625, 0.2969], ["Si", 0.375, 0.875, 0.2969], ["Si", 0.625, 0.125, 0.2969], ["Si", 0.875, 0.375, 0.2969], ["Si", 0.625, 0.625, 0.2969], ["Si", 0.875, 0.875, 0.2969], ["Si", 0.0, 0.0, 0.2545], ["Si", 0.25, 0.25, 0.2545], ["Si", 0.0, 0.5, 0.2545], ["Si", 0.25, 0.75, 0.2545], ["Si", 0.5, 0.0, 0.2545], ["Si", 0.75, 0.25, 0.2545], ["Si", 0.5, 0.5, 0.2545], ["Si", 0.75, 0.75, 0.2545], ["Si", 0.125, 0.375, 0.2121], ["Si", 0.375, 0.125, 0.2121], ["Si", 0.125, 0.875, 0.2121], ["Si", 0.375, 0.625, 0.2121], ["Si", 0.625, 0.375, 0.2121], ["Si", 0.875, 0.125, 0.2121], ["Si", 0.625, 0.875, 0.2121], ["Si", 0.875, 0.625, 0.2121], ["Si", 0.0, 0.25, 0.1697], ["Si", 0.25, 0.0, 0.1697], ["Si", 0.0, 0.75, 0.1697], ["Si", 0.25, 0.5, 0.1697], ["Si", 0.5, 0.25, 0.1697], ["Si", 0.75, 0.0, 0.1697], ["Si", 0.5, 0.75, 0.1697], ["Si", 0.75, 0.5, 0.1697], ["Si", 0.125, 0.125, 0.1273], ["Si", 0.375, 0.375, 0.1273], ["Si", 0.125, 0.625, 0.1273], ["Si", 0.375, 0.875, 0.1273], ["Si", 0.625, 0.125, 0.1273], ["Si", 0.875, 0.375, 0.1273], ["Si", 0.625, 0.625, 0.1273], ["Si", 0.875, 0.875, 0.1273], ["Si", 0.9978, 0.9975, 0.0844], ["Si", 0.2515, 0.2514, 0.0831], ["Si", 0.0001, 0.4988, 0.0838], ["Si", 0.2465, 0.7552, 0.0834], ["Si", 0.4908, 0.0035, 0.0838], ["Si", 0.7459, 0.2555, 0.0863], ["Si", 0.4942, 0.5026, 0.0844], ["Si", 0.7529, 0.7502, 0.0854], ["Si", 0.1312, 0.3806, 0.0399], ["Si", 0.3668, 0.1254, 0.037], ["Si", 0.1147, 0.8711, 0.0387], ["Si", 0.3722, 0.6313, 0.0409], ["Si", 0.6174, 0.3734, 0.0433], ["Si", 0.8703, 0.1301, 0.0458], ["Si", 0.6215, 0.8742, 0.0459], ["Si", 0.8751, 0.6248, 0.0415], ["Si", 0.0092, 0.2396, 0.0037], ["Si", 0.2095, 0.0217, 0.9964], ["Si", 0.0133, 0.7199, 0.9943], ["Si", 0.237, 0.5252, 0.996], ["Si", 0.5198, 0.2319, 0.9968], ["Si", 0.7227, 0.0216, 0.0065], ["Si", 0.5219, 0.7365, 0.0008], ["Si", 0.7265, 0.5173, 0.0036], ["O", 0.3531, 0.6248, 0.7889], ["O", 0.9006, 0.191, 0.5428], ["O", 0.7665, 0.4623, 0.9587], ["O", 0.325, 0.0794, 0.8849], ["Y", 0.4818, 0.2987, 0.7782], ["Be", 0.0416, 0.4761, 0.879], ["Be", 0.1959, 0.0054, 0.9048], ["Y", 0.3971, 0.8434, 0.5146], ["O", 0.6142, 0.6615, 0.8905], ["O", 0.9794, 0.4812, 0.4711], ["O", 0.1022, 0.0225, 0.5884], ["Y", 0.1538, 0.178, 0.7507], ["Y", 0.9603, 0.8528, 0.5849], ["O", 0.1092, 0.0827, 0.8086], ["O", 0.1451, 0.5505, 0.7569], ["O", 0.1314, 0.6319, 0.4438], ["Y", 0.0411, 0.0336, 0.6613], ["Y", 0.951, 0.3401, 0.6815], ["O", 0.7468, 0.5088, 0.5467], ["O", 0.8716, 0.9109, 0.8874], ["O", 0.0667, 0.5948, 0.8522], ["O", 0.3036, 0.6345, 0.7024], ["O", 0.5116, 0.3946, 0.6212], ["O", 0.6229, 0.3697, 0.8865], ["O", 0.4256, 0.8456, 0.8332], ["Y", 0.6172, 0.3, 0.6747], ["O", 0.3065, 0.4863, 0.953], ["O", 0.8683, 0.252, 0.7999], ["O", 0.6479, 0.7114, 0.7862], ["O", 0.1674, 0.3997, 0.8841], ["Be", 0.8745, 0.3949, 0.9373], ["O", 0.5511, 0.7431, 0.5451], ["O", 0.755, 0.9997, 0.7919], ["O", 0.7912, 0.3517, 0.6338], ["O", 0.5431, 0.1716, 0.8262], ["O", 0.2026, 0.8713, 0.8795], ["Y", 0.8658, 0.3796, 0.5137], ["O", 0.1339, 0.1301, 0.4401], ["O", 0.377, 0.5197, 0.8759], ["Y", 0.8922, 0.5259, 0.602], ["O", 0.9899, 0.2094, 0.631], ["O", 0.5842, 0.1635, 0.7344], ["Be", 0.6093, 0.7697, 0.7452], ["O", 0.6138, 0.1309, 0.6273], ["O", 0.0097, 0.8426, 0.8197], ["O", 0.7821, 0.3478, 0.7217], ["O", 0.2137, 0.1085, 0.6896], ["Y", 0.235, 0.5028, 0.821], ["O", 0.6241, 0.123, 0.9868], ["O", 0.6114, 0.8398, 0.6393], ["O", 0.0886, 0.8316, 0.6422], ["O", 0.0235, 0.4251, 0.5574], ["O", 0.9627, 0.9869, 0.47], ["Y", 0.6019, 0.9479, 0.5863], ["O", 0.1243, 0.6197, 0.9835], ["O", 0.0311, 0.35, 0.7484], ["O", 0.2118, 0.3534, 0.7003], ["Y", 0.4653, 0.7476, 0.6731], ["O", 0.2972, 0.284, 0.474], ["O", 0.6432, 0.6867, 0.7066], ["O", 0.939, 0.2845, 0.961], ["O", 0.7919, 0.1708, 0.8832], ["O", 0.1734, 0.7765, 0.7549], ["Y", 0.1328, 0.6047, 0.5218], ["O", 0.4391, 0.3212, 0.5397], ["Y", 0.0308, 0.7775, 0.8847], ["O", 0.012, 0.5185, 0.6585], ["Y", 0.5235, 0.2077, 0.4935], ["Y", 0.3712, 0.4597, 0.671], ["Be", 0.9118, 0.3697, 0.7735], ["O", 0.8653, 0.4983, 0.7897], ["Be", 0.2639, 0.6554, 0.7507], ["O", 0.2303, 0.7732, 0.5491], ["O", 0.6287, 0.1161, 0.4331], ["O", 0.4093, 0.9915, 0.567], ["Y", 0.2287, 0.9014, 0.8051], ["Y", 0.4026, 0.8916, 0.9009], ["O", 0.3106, 0.7843, 0.4599], ["Y", 0.8032, 0.0506, 0.5029], ["Y", 0.7071, 0.8276, 0.9169], ["O", 0.9586, 0.6852, 0.5456], ["O", 0.4961, 0.8011, 0.9565], ["O", 0.9548, 0.7543, 0.9499], ["Y", 0.8022, 0.1656, 0.6039], ["O", 0.6251, 0.6148, 0.4415], ["O", 0.3142, 0.5166, 0.5244], ["O", 0.4882, 0.4246, 0.4684], ["Y", 0.2024, 0.2027, 0.856], ["Y", 0.5823, 0.173, 0.8928], ["O", 0.2744, 0.3124, 0.7985], ["O", 0.76, 0.7959, 0.4687], ["Y", 0.441, 0.216, 0.5989], ["Be", 0.2638, 0.2322, 0.6677], ["Y", 0.9133, 0.0254, 0.8315], ["O", 0.2457, 0.9677, 0.9512], ["O", 0.4024, 0.6159, 0.624], ["Y", 0.4188, 0.0434, 0.7057], ["O", 0.7853, 0.9601, 0.9659], ["Be", 0.2788, 0.4677, 0.9062], ["Be", 0.3662, 0.3997, 0.5013], ["O", 0.839, 0.7113, 0.6164], ["O", 0.3624, 0.9095, 0.6587], ["Y", 0.7821, 0.8026, 0.6707], ["O", 0.9235, 0.7264, 0.7186], ["O", 0.0759, 0.0846, 0.8942], ["O", 0.5225, 0.4308, 0.7171], ["O", 0.5883, 0.9653, 0.8911], ["Y", 0.7842, 0.149, 0.7489], ["O", 0.6172, 0.6186, 0.9873], ["O", 0.3413, 0.0496, 0.7694], ["O", 0.5997, 0.4477, 0.8031], ["Y", 0.2556, 0.8979, 0.6023], ["Y", 0.5139, 0.6448, 0.8295], ["Y", 0.4776, 0.5339, 0.5693], ["O", 0.4922, 0.2884, 0.9515], ["Y", 0.7506, 0.709, 0.5297], ["Y", 0.9877, 0.6801, 0.7807], ["O", 0.5301, 0.8829, 0.7358], ["Y", 0.5489, 0.9809, 0.8002], ["O", 0.4123, 0.2299, 0.6731], ["O", 0.8571, 0.9773, 0.6356], ["Y", 0.9071, 0.0892, 0.9288], ["Y", 0.7742, 0.3748, 0.8453], ["Y", 0.5397, 0.4976, 0.9243], ["O", 0.0955, 0.1227, 0.9865], ["Y", 0.097, 0.2295, 0.5756], ["Be", 0.1407, 0.4276, 0.7341], ["O", 0.4702, 0.0019, 0.4721], ["O", 0.916, 0.4327, 0.8933], ["O", 0.9629, 0.1245, 0.7169], ["O", 0.76, 0.2602, 0.4689], ["O", 0.6403, 0.1246, 0.5395], ["O", 0.786, 0.9096, 0.5512], ["Y", 0.6913, 0.5278, 0.749], ["O", 0.2493, 0.2617, 0.6178], ["Y", 0.0997, 0.684, 0.687]]}, "structure_after_r2scan": {"lattice_angstrom": [[10.88, 0.0, 0.0], [0.0, 10.88, 0.0], [0.0, 0.0, 32.058]], "sites_fractional": [["Si", 0.0363, 0.0248, 0.4272], ["Si", 0.2413, 0.2375, 0.4291], ["Si", 0.0197, 0.5207, 0.4232], ["Si", 0.2355, 0.7221, 0.4233], ["Si", 0.5127, 0.0138, 0.4206], ["Si", 0.7351, 0.2232, 0.4195], ["Si", 0.5326, 0.5046, 0.428], ["Si", 0.7235, 0.7297, 0.426], ["Si", 0.13, 0.3747, 0.3843], ["Si", 0.3727, 0.1296, 0.382], ["Si", 0.1318, 0.875, 0.3842], ["Si", 0.3817, 0.6119, 0.3849], ["Si", 0.6331, 0.3751, 0.3807], ["Si", 0.8872, 0.119, 0.3824], ["Si", 0.6205, 0.8667, 0.3816], ["Si", 0.8749, 0.6305, 0.3836], ["Si", 0.0024, 0.2531, 0.34], ["Si", 0.2514, 0.0, 0.3396], ["Si", 0.0007, 0.7544, 0.3405], ["Si", 0.2522, 0.4974, 0.34], ["Si", 0.5006, 0.2522, 0.3394], ["Si", 0.7512, 0.9971, 0.3404], ["Si", 0.4948, 0.7445, 0.3396], ["Si", 0.7557, 0.5032, 0.3392], ["Si", 0.125, 0.125, 0.2969], ["Si", 0.375, 0.375, 0.2969], ["Si", 0.125, 0.625, 0.2969], ["Si", 0.375, 0.875, 0.2969], ["Si", 0.625, 0.125, 0.2969], ["Si", 0.875, 0.375, 0.2969], ["Si", 0.625, 0.625, 0.2969], ["Si", 0.875, 0.875, 0.2969], ["Si", 0.0, 0.0, 0.2545], ["Si", 0.25, 0.25, 0.2545], ["Si", 0.0, 0.5, 0.2545], ["Si", 0.25, 0.75, 0.2545], ["Si", 0.5, 0.0, 0.2545], ["Si", 0.75, 0.25, 0.2545], ["Si", 0.5, 0.5, 0.2545], ["Si", 0.75, 0.75, 0.2545], ["Si", 0.125, 0.375, 0.2121], ["Si", 0.375, 0.125, 0.2121], ["Si", 0.125, 0.875, 0.2121], ["Si", 0.375, 0.625, 0.2121], ["Si", 0.625, 0.375, 0.2121], ["Si", 0.875, 0.125, 0.2121], ["Si", 0.625, 0.875, 0.2121], ["Si", 0.875, 0.625, 0.2121], ["Si", 0.0, 0.25, 0.1697], ["Si", 0.25, 0.0, 0.1697], ["Si", 0.0, 0.75, 0.1697], ["Si", 0.25, 0.5, 0.1697], ["Si", 0.5, 0.25, 0.1697], ["Si", 0.75, 0.0, 0.1697], ["Si", 0.5, 0.75, 0.1697], ["Si", 0.75, 0.5, 0.1697], ["Si", 0.125, 0.125, 0.1273], ["Si", 0.375, 0.375, 0.1273], ["Si", 0.125, 0.625, 0.1273], ["Si", 0.375, 0.875, 0.1273], ["Si", 0.625, 0.125, 0.1273], ["Si", 0.875, 0.375, 0.1273], ["Si", 0.625, 0.625, 0.1273], ["Si", 0.875, 0.875, 0.1273], ["Si", 0.998, 0.9975, 0.0844], ["Si", 0.2517, 0.251, 0.0831], ["Si", 0.0007, 0.4985, 0.0839], ["Si", 0.2475, 0.7544, 0.0833], ["Si", 0.4918, 0.0032, 0.0838], ["Si", 0.7466, 0.2545, 0.0859], ["Si", 0.4954, 0.5022, 0.0842], ["Si", 0.7537, 0.7498, 0.0855], ["Si", 0.1318, 0.3808, 0.0398], ["Si", 0.3683, 0.1259, 0.0368], ["Si", 0.1168, 0.8722, 0.0388], ["Si", 0.3745, 0.6317, 0.0403], ["Si", 0.619, 0.3739, 0.0426], ["Si", 0.8711, 0.1292, 0.045], ["Si", 0.6237, 0.8746, 0.0459], ["Si", 0.8769, 0.6254, 0.0415], ["Si", 0.0114, 0.2385, 0.0033], ["Si", 0.2123, 0.0213, 0.9963], ["Si", 0.0161, 0.7217, 0.9949], ["Si", 0.2378, 0.5261, 0.9959], ["Si", 0.5202, 0.2331, 0.9965], ["Si", 0.7225, 0.0218, 0.0056], ["Si", 0.5261, 0.7369, 0.0005], ["Si", 0.7295, 0.5173, 0.0032], ["O", 0.3667, 0.605, 0.7871], ["O", 0.9089, 0.1747, 0.5418], ["O", 0.77, 0.4622, 0.9582], ["O", 0.326, 0.0684, 0.8829], ["Y", 0.49, 0.2963, 0.7782], ["Be", 0.0481, 0.4719, 0.8785], ["Be", 0.1998, 0.9984, 0.9043], ["Y", 0.4125, 0.8441, 0.5148], ["O", 0.6161, 0.6594, 0.8907], ["O", 0.9651, 0.4682, 0.4661], ["O", 0.1128, 0.0122, 0.5885], ["Y", 0.161, 0.1702, 0.7502], ["Y", 0.9763, 0.8459, 0.5842], ["O", 0.1141, 0.0781, 0.8084], ["O", 0.1534, 0.5421, 0.756], ["O", 0.1261, 0.6229, 0.44], ["Y", 0.0493, 0.0244, 0.6616], ["Y", 0.9647, 0.3318, 0.6806], ["O", 0.7588, 0.5042, 0.5468], ["O", 0.8753, 0.9066, 0.887], ["O", 0.073, 0.5901, 0.8513], ["O", 0.3138, 0.6266, 0.7022], ["O", 0.5226, 0.3872, 0.6203], ["O", 0.6336, 0.3669, 0.8863], ["O", 0.4255, 0.8337, 0.8331], ["Y", 0.6286, 0.2949, 0.6743], ["O", 0.3062, 0.4864, 0.9527], ["O", 0.872, 0.2448, 0.7986], ["O", 0.6576, 0.7057, 0.7874], ["O", 0.1729, 0.3946, 0.8832], ["Be", 0.878, 0.3934, 0.9368], ["O", 0.5672, 0.7447, 0.5444], ["O", 0.7589, 0.9959, 0.7934], ["O", 0.8037, 0.3439, 0.6343], ["O", 0.5488, 0.1709, 0.8268], ["O", 0.2054, 0.8623, 0.8806], ["Y", 0.8734, 0.3691, 0.5134], ["O", 0.1369, 0.1322, 0.4402], ["O", 0.3838, 0.5119, 0.8757], ["Y", 0.9062, 0.5158, 0.6009], ["O", 0.9998, 0.1983, 0.6308], ["O", 0.5929, 0.1652, 0.734], ["Be", 0.6249, 0.7703, 0.7469], ["O", 0.6261, 0.1252, 0.6274], ["O", 0.0158, 0.8371, 0.8198], ["O", 0.7995, 0.3434, 0.7238], ["O", 0.2235, 0.0998, 0.689], ["Y", 0.2415, 0.4945, 0.8205], ["O", 0.6236, 0.1234, 0.9863], ["O", 0.6235, 0.8305, 0.6396], ["O", 0.1006, 0.8233, 0.6426], ["O", 0.0201, 0.4008, 0.5591], ["O", 0.9751, 0.9787, 0.4696], ["Y", 0.617, 0.9374, 0.5864], ["O", 0.1267, 0.622, 0.9831], ["O", 0.0385, 0.3414, 0.7477], ["O", 0.221, 0.345, 0.6999], ["Y", 0.4792, 0.7388, 0.6747], ["O", 0.305, 0.2857, 0.4719], ["O", 0.6581, 0.6873, 0.7081], ["O", 0.9413, 0.2825, 0.9604], ["O", 0.8006, 0.1661, 0.8834], ["O", 0.1863, 0.7654, 0.7572], ["Y", 0.1661, 0.6327, 0.5164], ["O", 0.4483, 0.314, 0.5389], ["Y", 0.0329, 0.7712, 0.8848], ["O", 0.0244, 0.5116, 0.6579], ["Y", 0.5378, 0.2028, 0.4932], ["Y", 0.3815, 0.4521, 0.6702], ["Be", 0.909, 0.3615, 0.7685], ["O", 0.873, 0.4925, 0.7885], ["Be", 0.2746, 0.6436, 0.7507], ["O", 0.2546, 0.7754, 0.5523], ["O", 0.6251, 0.1175, 0.4294], ["O", 0.4238, 0.9854, 0.5678], ["Y", 0.233, 0.896, 0.8062], ["Y", 0.4053, 0.8845, 0.9004], ["O", 0.2864, 0.7613, 0.4689], ["Y", 0.8132, 0.0375, 0.5019], ["Y", 0.709, 0.8265, 0.9154], ["O", 0.9825, 0.6818, 0.5432], ["O", 0.5033, 0.8032, 0.956], ["O", 0.9576, 0.7585, 0.9505], ["Y", 0.8134, 0.158, 0.6033], ["O", 0.629, 0.6169, 0.4416], ["O", 0.3268, 0.5143, 0.5248], ["O", 0.4984, 0.4246, 0.4692], ["Y", 0.2069, 0.1965, 0.8556], ["Y", 0.5936, 0.1712, 0.8931], ["O", 0.2811, 0.3055, 0.7984], ["O", 0.7646, 0.798, 0.4685], ["Y", 0.4526, 0.2079, 0.5984], ["Be", 0.2748, 0.2223, 0.667], ["Y", 0.9196, 0.0221, 0.832], ["O", 0.2507, 0.967, 0.9513], ["O", 0.4201, 0.6101, 0.6245], ["Y", 0.4309, 0.0382, 0.7072], ["O", 0.7799, 0.9614, 0.9638], ["Be", 0.2835, 0.4624, 0.9059], ["Be", 0.3764, 0.3954, 0.5011], ["O", 0.8494, 0.7033, 0.6133], ["O", 0.3784, 0.9015, 0.6611], ["Y", 0.7963, 0.7929, 0.669], ["O", 0.9365, 0.7196, 0.7182], ["O", 0.08, 0.0771, 0.8934], ["O", 0.5355, 0.4297, 0.7153], ["O", 0.59, 0.9612, 0.886], ["Y", 0.7904, 0.1386, 0.7486], ["O", 0.62, 0.6183, 0.9868], ["O", 0.3472, 0.0435, 0.7699], ["O", 0.6096, 0.4423, 0.8027], ["Y", 0.2714, 0.8972, 0.605], ["Y", 0.5206, 0.6374, 0.8293], ["Y", 0.4914, 0.5279, 0.5693], ["O", 0.4942, 0.2874, 0.9504], ["Y", 0.7677, 0.703, 0.5293], ["Y", 0.9972, 0.6723, 0.781], ["O", 0.5455, 0.8836, 0.7383], ["Y", 0.5542, 0.9762, 0.8045], ["O", 0.423, 0.2242, 0.6726], ["O", 0.8664, 0.9689, 0.635], ["Y", 0.9141, 0.0835, 0.9295], ["Y", 0.7839, 0.3706, 0.8438], ["Y", 0.5464, 0.4925, 0.9241], ["O", 0.0984, 0.1223, 0.9856], ["Y", 0.1054, 0.2182, 0.5747], ["Be", 0.149, 0.418, 0.7341], ["O", 0.471, 0.997, 0.4695], ["O", 0.9217, 0.4315, 0.8929], ["O", 0.9712, 0.1144, 0.7169], ["O", 0.7568, 0.2498, 0.4698], ["O", 0.6488, 0.1118, 0.5388], ["O", 0.8008, 0.9004, 0.551], ["Y", 0.7002, 0.5253, 0.749], ["O", 0.2599, 0.2472, 0.6169], ["Y", 0.1116, 0.6747, 0.6873]]}, "definitions": "The barrier for holes is the channel's valence edge less the insulator's, and that for electrons is the insulator's conduction edge less the channel's. By our own rule, the glass's valence edge passes over one filled level for every 20 anions, which in oxides usually puts it 0.2 to 0.7 eV under the highest, and with nitrogen can put it further. Its conduction edge passes over up to as many empty levels that are spread over fewer than ten atoms.", "run_times": ["r²SCAN and HSE06 on the channel's crystal in our DFT code (8 atoms): 26 s on 16 vCPUs (Intel Xeon).", "melt, quench and vibrations of the glass with PET-MAD, 6 runs (108 atoms): 1,020 to 1,304 s each on 4 vCPUs (Intel Xeon).", "r²SCAN relaxation of the glass in our DFT code, 6 runs (108 atoms): 261 to 373 s each on 16 vCPUs (Intel Xeon).", "levels of the glass in our DFT code, once with HSE06 and twice with dielectric-dependent PBE0, 6 runs (108 atoms): 363 to 672 s each on 16 vCPUs (AMD EPYC, Intel Xeon).", "melt and quench of the insulator on the channel with PET-MAD, 10 runs (224 atoms): 457 to 1,661 s each on 16 vCPUs (AMD EPYC, Intel Xeon).", "r²SCAN relaxation of the stack in our DFT code, 10 runs (224 atoms): 122 to 315 s each on 16 vCPUs (AMD EPYC, Intel Xeon)."]}